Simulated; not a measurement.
{"formula": "TiSb", "space_group": "Cmcm", "property": "plasma frequency and Fermi velocity", "method": {"name": "r²SCAN", "program": "The DFT code and BoltzTraP2 26.3.1", "known_error": "In our tests on 28 metals, its plasma frequencies missed the measured ones by 13% in the median and were mostly too high, most of all in the magnets Fe and FeSn, at 1.7 and 2.6 times the measured."}, "notes": ["BoltzTraP2 interpolated the bands from 1048 irreducible k-points. The sums over the Fermi surface are at 300 K, without spin–orbit coupling. The plasma frequency is Drude's, unscreened. All electrons are taken to have one mean free path λ, which isn't calculated. Correlations that make electrons heavier are left out.", "These are the figures of the magnetic order that is given, and can change much with that order."], "caution": "The crystal's structure or ground state is in some doubt; see the notes after the results.", "values": {"plasma_frequency_eV": 1.63, "rms_fermi_velocity_1e5_m_per_s": 1.89, "resistivity_times_mean_free_path_1e-16_ohm_m2": 38.5, "lowest_plasma_frequency_eV": 1.57, "highest_plasma_frequency_eV": 1.72, "resistivity_times_mean_free_path_along_best_axis_1e-16_ohm_m2": 32.7, "resistivity_times_mean_free_path_along_worst_axis_1e-16_ohm_m2": 51.4}, "structure": {"cell": {"a": 3.683, "b": 9.995, "c": 13.289}, "sites": [["Ti", "4c", 0, 0.1177, 0.25], ["Ti", "8f", 0, 0.431, 0.1091], ["Sb", "4c", 0, 0.8297, 0.25], ["Sb", "8f", 0, 0.1411, 0.0484]], "relaxed_in": "r²SCAN", "starting_structure": "a calculated one from the Alexandria database"}, "ground_state": {"method": "r²SCAN", "program": "dft", "energy_above_hull_meV_per_atom": 32, "magnetic_order": "antiferromagnetic"}, "notes_on_the_results": {"notes": ["The plasma frequency is 1.72 eV along a, 1.60 along c and 1.57 along b, with a root mean square of 1.63. On their own k-mesh, these sums have 0.58 states per eV and atom at the Fermi level.", "The resistivity times λ is 32.7 × 10⁻¹⁶ Ω m² along a, 35.9 along b and 51.4 along c, with a harmonic mean of 38.5.", "The remaining notes are on the crystal's structure and ground state.", "The crystal lies 32 meV per atom above another structure of this formula, a measured one (COD 1531830) in space group P6_3/mmc.", "DFT often gives a metal weak moments that the real one lacks, so this one's may not be real."]}, "run_times": {"this_property": ["r²SCAN single point with band energies, 8 runs (12 atoms, 384 k-points, spin-polarised): from 58 s (bands at 72 k-points) to 3.9 min (bands at 320 k-points) on 16 vCPUs (Intel Xeon), summing to 16 min.", "BoltzTraP2, band interpolation and Boltzmann transport, 4 runs (12 atoms, 18 bands): from 4 s (428 irreducible k-points) to 13 s (1,048 irreducible k-points) on 4 vCPUs (AMD EPYC), summing to 27 s.", "Together these used 4.3 vCPU-hours."]}}